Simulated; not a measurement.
{"formula": "PbYIO6", "space_group": "P-31c", "property": "band gap", "method": {"name": "HSE06, without phonons or spin–orbit coupling, but for the values that name the coupling", "program": "dft", "known_error": "In our tests on 150 semiconductors to which it gave 1 to 4 eV, HSE06 missed the measured gap by 0.3 eV on average, and was up to about 1 eV too narrow in ionic ones."}, "notes": ["The change that spin–orbit coupling makes to the gap is from HSE06 made self-consistent with it.", "In our tests on five halides of Tl or Pb, HSE06's gap with the coupling was 0.4 to 1.0 eV narrower than the measured one."], "values": {"band_gap_eV": 3.3, "gap_type": "direct", "valence_top_at": "Γ", "conduction_bottom_at": "Γ", "least_direct_gap_eV": 3.3, "band_gap_with_spin_orbit_eV": 3.19, "least_direct_gap_with_spin_orbit_eV": 3.19}, "structure": {"cell": {"a": 5.644, "c": 10.079}, "sites": [["Pb", "2b", 0, 0, 0], ["Y", "2c", "1/3", "2/3", 0.25], ["I", "2d", "2/3", "1/3", 0.25], ["O", "12i", 0.0498, 0.399, 0.644]], "relaxed_in": "r²SCAN", "starting_structure": "a calculated one from the Alexandria database"}, "ground_state": {"method": "r²SCAN", "program": "dft", "energy_above_hull_meV_per_atom": 37, "band_gap_eV": 2.4, "band_gap_with_spin_orbit_eV": 2.31, "magnetic_order": "none"}, "run_times": {"this_property": ["HSE06 single point with band energies (18 atoms, 48 k-points, bands at 3 k-points): 32 s on 16 vCPUs (AMD EPYC).", "HSE06 single point (18 atoms, 18 k-points): 8 s on 16 vCPUs (AMD EPYC).", "HSE06+SOC single point (18 atoms, 18 k-points): 51 s on 16 vCPUs (AMD EPYC).", "Together these used 24 vCPU-minutes."]}}